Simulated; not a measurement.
{"formula": "La2AlGe3", "space_group": "Imm2", "property": "Bader charges", "method": {"name": "r²SCAN, with Bader's analysis of the density", "program": "our DFT code", "known_error": "In our tests on over 100 crystals, our DFT code's and VASP's mean charges of an element differed by 0.01 e in the median, and by about 0.3 e at most, in perchlorates, where our DFT code's match a calculation with all the electrons."}, "notes": ["Sites are numbered by element in the order of the structure's list, and are given only where an element's atoms differ by 0.05 e or more.", "A Bader charge is not an oxidation state: in a salt it's usually smaller, and in an alloy it also counts how the atoms share the space.", "Our own script averages the atoms' charges, and gives any maximum of the density on a bond between two like atoms of a non-metal or metalloid to those atoms.", "Electrons between the atoms, as in an electride, count as an atom's unless the density has a maximum there."], "caution": "The crystal's structure or ground state is in some doubt; see the notes after the results.", "values": {"mean_charges_e": {"La": 1.42, "Al": 0.89, "Ge": -1.24}, "charges_of_unlike_sites_e": {"Ge1": -1.31, "Ge2": -0.71, "Ge3": -1.72}, "mean_basin_volumes_Å3": {"La": 24.0, "Al": 15.1, "Ge": 26.8}}, "structure": {"cell": {"a": 4.358, "b": 4.547, "c": 14.499}, "sites": [["La", "2a", 0, 0, 0], ["La", "2b", 0, 0.5, 0.2437], ["Al", "2a", 0, 0, 0.4138], ["Ge", "2a", 0, 0, 0.5822], ["Ge", "2b", 0, 0.5, 0.6616], ["Ge", "2b", 0, 0.5, 0.831]], "relaxed_in": "r²SCAN", "starting_structure": "a calculated one from the Materials Project"}, "ground_state": {"method": "r²SCAN", "program": "our DFT code", "energy_above_hull_meV_per_atom": 23, "magnetic_order": "none"}, "notes_on_the_results": {"notes": ["The remaining notes are on the crystal's structure and ground state.", "Another structure of this formula, one built by analogy in space group Pnma, lies 17 meV per atom below the crystal."]}, "run_times": {"this_property": ["Our DFT code, r²SCAN single point with Bader charges (6 atoms, 720 k-points): 33 s on 4 vCPUs (AMD EPYC)."]}}